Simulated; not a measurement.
{"material": "amorphous Ca₀.₇Si₀.₃O₁.₃ on InP", "family": "amorphous insulators on silicon, germanium and other cubic channels", "design": {"channel": "InP", "host": "Ca", "guest": "Si", "share": 0.3, "nitrogen": 0}, "what": "one cell of amorphous Ca₀.₇Si₀.₃O₁.₃", "formula": "Ca35O65Si15", "method": "Quenched from the melt with the learned potential PET-MAD, which also gave the vibrations, and relaxed with its cell in r²SCAN (our DFT code). The gap with vibrations is from one snapshot, so its difference from the gap at rest is noisy. A gap is at Γ. It passes over one filled level for every 20 anions, and up to as many empty ones that are spread over fewer than ten atoms. Our DFT code is version 0.2.0, and VASP is version 6.6.1, in our patched build r10. PET-MAD gives forces in two ways, as the gradient of its energy and by a quicker direct prediction, which needn't agree with it. This cell was quenched with the gradient, and the glasses in the method's own check against measurements with the direct forces. The optical permittivity is from r²SCAN in VASP.", "check_against_measurements": {"summary": "This method failed its check, against internal photoemission from one group on 12 channels and photoemission from seven groups on silicon. Between channels, a change in the insulator's conduction edge over the channel's valence edge was 0.68 eV off (root mean square), where 0.5 was allowed and predicting no change gives 0.70. A change of insulator was 0.69 eV off for electrons, against 0.64, and 0.87 for holes, against 0.92. Without silica, both were about twice as far off as predicting no change. Against internal photoemission, the conduction edges of insulators other than silica lay 0.5 eV too low on silicon, on average, and 0.5 eV too high on germanium. Barriers for holes were 0.7 eV too high on average, and Al₂O₃'s and HfO₂'s on silicon 0.9 to 2.3 eV too high. Nine of the alloy channels weren't compared, SiGe among them. The channel's gap, which the barrier for electrons subtracts, is unchecked, as are the density, the permittivity and the bonds.", "properties": {}}, "caveats": ["By our own rule, a cell is partly crystallised if its cations' strongest Bragg peak is over half a perfect crystal's. Glassy ones have 0.15 to 0.4 of it, and some lie between.", "The hybrid's gaps of these glasses can miss those of real films by about 2 eV either way. Silica's is 9.9 eV against a measured 8.9 (Afanas'ev and Stesmans, 2000)."], "quench_ps": 14.7, "partly_crystallised": false, "density_g_cm3": 2.925, "optical_permittivity_zz": 2.877, "gap_ev": {"r2scan": 3.911, "hse06": 4.898, "dielectric_dependent_pbe0": 6.497, "dielectric_dependent_pbe0_with_vibrations": 6.068}, "cations": {"Ca": {"anions_around": 5.8, "median_bond_angstrom": 2.376}, "Si": {"anions_around": 4.0, "median_bond_angstrom": 1.634}}, "largest_force_left_ev_angstrom": 0.05, "structure_from_learned_potential": {"lattice_angstrom": [[11.795, 0.0, 0.0], [0.0, 11.795, 0.0], [0.0, 0.0, 11.795]], "sites_fractional": [["O", 0.0573, 0.3153, 0.4001], ["Ca", 0.7775, 0.81, 0.9075], ["Si", 0.0226, 0.3763, 0.5235], ["O", 0.1441, 0.642, 0.3373], ["Si", 0.553, 0.8116, 0.0209], ["O", 0.0697, 0.0837, 0.3896], ["Si", 0.6448, 0.9042, 0.3819], ["Ca", 0.42, 0.4571, 0.4851], ["O", 0.4963, 0.6925, 0.0578], ["O", 0.3517, 0.0415, 0.5229], ["O", 0.1008, 0.9685, 0.8336], ["O", 0.7535, 0.8192, 0.3905], ["O", 0.6641, 0.6777, 0.6209], ["O", 0.8076, 0.5275, 0.3641], ["O", 0.8914, 0.6109, 0.1444], ["Ca", 0.1789, 0.9336, 0.3253], ["Si", 0.2135, 0.0459, 0.8249], ["O", 0.5626, 0.1525, 0.1017], ["O", 0.0473, 0.4615, 0.1382], ["Si", 0.9867, 0.9053, 0.1325], ["Ca", 0.1073, 0.3682, 0.9812], ["Ca", 0.7638, 0.5074, 0.5754], ["Ca", 0.1915, 0.1326, 0.1042], ["Si", 0.6724, 0.502, 0.3353], ["Ca", 0.6119, 0.605, 0.7803], ["O", 0.679, 0.4169, 0.7524], ["Ca", 0.6641, 0.2827, 0.0009], ["Ca", 0.529, 0.1016, 0.5305], ["Ca", 0.9656, 0.6366, 0.393], ["Si", 0.3628, 0.4853, 0.7455], ["O", 0.3747, 0.8211, 0.6068], ["O", 0.2907, 0.0602, 0.938], ["O", 0.2585, 0.3078, 0.0854], ["O", 0.9113, 0.5801, 0.7006], ["O", 0.2804, 0.4363, 0.847], ["Ca", 0.0239, 0.9484, 0.6357], ["O", 0.1793, 0.1773, 0.7852], ["O", 0.2939, 0.0623, 0.2437], ["O", 0.9688, 0.1455, 0.7188], ["Ca", 0.1975, 0.4214, 0.253], ["O", 0.0177, 0.2167, 0.2172], ["Ca", 0.6422, 0.5456, 0.0607], ["O", 0.4814, 0.9225, 0.0641], ["O", 0.1154, 0.9498, 0.128], ["Ca", 0.8579, 0.4138, 0.1876], ["O", 0.1021, 0.6977, 0.7095], ["O", 0.783, 0.4185, 0.0219], ["O", 0.5329, 0.8488, 0.3264], ["Ca", 0.687, 0.2071, 0.3036], ["Ca", 0.2299, 0.6738, 0.5222], ["Ca", 0.9253, 0.0435, 0.8846], ["Ca", 0.3039, 0.1772, 0.3939], ["O", 0.9564, 0.8394, 0.2495], ["O", 0.0255, 0.3481, 0.8129], ["O", 0.1816, 0.8951, 0.5314], ["Ca", 0.7737, 0.7338, 0.2195], ["O", 0.6883, 0.0109, 0.3041], ["Ca", 0.1078, 0.5034, 0.7206], ["Ca", 0.4774, 0.0275, 0.2321], ["O", 0.608, 0.4813, 0.4536], ["O", 0.4241, 0.5966, 0.7984], ["Si", 0.5846, 0.3181, 0.7305], ["Si", 0.2028, 0.6754, 0.2183], ["O", 0.5588, 0.83, 0.8819], ["O", 0.6632, 0.3896, 0.2522], ["Ca", 0.4622, 0.3191, 0.203], ["Ca", 0.5465, 0.0462, 0.9142], ["O", 0.2896, 0.5162, 0.6348], ["O", 0.461, 0.3907, 0.702], ["O", 0.6274, 0.6064, 0.2556], ["O", 0.3391, 0.3552, 0.3488], ["O", 0.9091, 0.0266, 0.1542], ["Si", 0.2996, 0.9354, 0.5905], ["O", 0.614, 0.9343, 0.5136], ["Ca", 0.3842, 0.296, 0.9388], ["O", 0.0622, 0.5059, 0.5186], ["Ca", 0.3837, 0.7877, 0.7962], ["O", 0.8931, 0.3552, 0.5572], ["O", 0.104, 0.6857, 0.1183], ["Si", 0.0008, 0.1955, 0.356], ["O", 0.0015, 0.1763, 0.0079], ["O", 0.2691, 0.7556, 0.9353], ["O", 0.2913, 0.9807, 0.7269], ["Si", 0.9665, 0.7036, 0.6775], ["O", 0.9498, 0.7476, 0.547], ["Ca", 0.8821, 0.9772, 0.374], ["O", 0.8051, 0.2115, 0.1367], ["O", 0.6796, 0.8247, 0.0786], ["Ca", 0.7711, 0.8336, 0.5914], ["O", 0.3921, 0.6337, 0.4331], ["Ca", 0.851, 0.4942, 0.8683], ["O", 0.8678, 0.1827, 0.3843], ["O", 0.5049, 0.1734, 0.3599], ["O", 0.7378, 0.0261, 0.9196], ["O", 0.2903, 0.5768, 0.1771], ["O", 0.1039, 0.3046, 0.6153], ["Ca", 0.7141, 0.0186, 0.106], ["Ca", 0.8231, 0.1791, 0.5922], ["Ca", 0.4477, 0.6867, 0.2576], ["Ca", 0.3539, 0.5801, 0.9921], ["O", 0.5507, 0.2367, 0.8393], ["Ca", 0.0846, 0.7686, 0.8985], ["O", 0.7296, 0.6328, 0.9132], ["O", 0.022, 0.5722, 0.9476], ["Si", 0.0111, 0.5851, 0.085], ["O", 0.9402, 0.8609, 0.0116], ["O", 0.6249, 0.2365, 0.6264], ["Si", 0.9301, 0.1619, 0.1227], ["Si", 0.064, 0.2424, 0.7351], ["Ca", 0.2898, 0.889, 0.062], ["O", 0.2745, 0.7918, 0.2295], ["O", 0.8631, 0.9975, 0.5587], ["Ca", 0.5215, 0.7399, 0.5129], ["O", 0.9107, 0.8083, 0.7542], ["O", 0.4997, 0.4142, 0.031]]}, "structure_after_r2scan": {"lattice_angstrom": [[11.776, 0.038, 0.224], [0.038, 11.679, -0.06], [0.224, -0.06, 11.827]], "sites_fractional": [["O", 0.0577, 0.3177, 0.3991], ["Ca", 0.7826, 0.8105, 0.9106], ["Si", 0.0281, 0.3797, 0.525], ["O", 0.1383, 0.6413, 0.3325], ["Si", 0.553, 0.8111, 0.0211], ["O", 0.0649, 0.0847, 0.3925], ["Si", 0.6407, 0.9028, 0.3869], ["Ca", 0.4143, 0.4519, 0.4796], ["O", 0.4971, 0.69, 0.0562], ["O", 0.3507, 0.0352, 0.5146], ["O", 0.1039, 0.9678, 0.8324], ["O", 0.7503, 0.8165, 0.3936], ["O", 0.6646, 0.6785, 0.6263], ["O", 0.8056, 0.5286, 0.3657], ["O", 0.8913, 0.612, 0.1438], ["Ca", 0.1787, 0.9341, 0.3272], ["Si", 0.2168, 0.045, 0.8208], ["O", 0.5626, 0.1515, 0.1051], ["O", 0.0476, 0.4606, 0.132], ["Si", 0.9878, 0.9032, 0.1356], ["Ca", 0.1132, 0.3652, 0.9758], ["Ca", 0.7634, 0.5089, 0.5776], ["Ca", 0.1925, 0.1326, 0.1054], ["Si", 0.6703, 0.508, 0.3391], ["Ca", 0.6159, 0.611, 0.7896], ["O", 0.6772, 0.4177, 0.7541], ["Ca", 0.6683, 0.2779, 0.9979], ["Ca", 0.5235, 0.1044, 0.5343], ["Ca", 0.958, 0.6494, 0.3866], ["Si", 0.3645, 0.4828, 0.7456], ["O", 0.3756, 0.8125, 0.5999], ["O", 0.2923, 0.0603, 0.9323], ["O", 0.2609, 0.307, 0.0833], ["O", 0.9083, 0.5839, 0.7024], ["O", 0.2798, 0.4382, 0.8501], ["Ca", 0.0215, 0.9508, 0.6319], ["O", 0.1821, 0.1769, 0.7806], ["O", 0.2925, 0.0654, 0.2449], ["O", 0.9723, 0.1442, 0.7169], ["Ca", 0.1929, 0.4225, 0.2516], ["O", 0.0175, 0.2167, 0.2188], ["Ca", 0.6421, 0.5423, 0.0646], ["O", 0.4781, 0.9222, 0.0656], ["O", 0.116, 0.9491, 0.1299], ["Ca", 0.8571, 0.4143, 0.187], ["O", 0.0999, 0.7004, 0.7059], ["O", 0.7844, 0.4156, 0.0224], ["O", 0.5314, 0.8464, 0.3304], ["Ca", 0.683, 0.2103, 0.3095], ["Ca", 0.2229, 0.6695, 0.5187], ["Ca", 0.9291, 0.0445, 0.8848], ["Ca", 0.2963, 0.1785, 0.3982], ["O", 0.9551, 0.8367, 0.2524], ["O", 0.0271, 0.3481, 0.8114], ["O", 0.1824, 0.8903, 0.53], ["Ca", 0.7705, 0.7388, 0.2161], ["O", 0.6856, 0.0103, 0.3087], ["Ca", 0.1092, 0.5067, 0.7235], ["Ca", 0.4757, 0.0251, 0.2379], ["O", 0.6023, 0.4973, 0.4595], ["O", 0.4278, 0.5945, 0.7951], ["Si", 0.5866, 0.3162, 0.7309], ["Si", 0.2008, 0.675, 0.2142], ["O", 0.5633, 0.8285, 0.8821], ["O", 0.6602, 0.393, 0.2585], ["Ca", 0.4569, 0.3136, 0.1981], ["Ca", 0.5498, 0.045, 0.9186], ["O", 0.293, 0.5127, 0.6367], ["O", 0.4593, 0.3806, 0.7062], ["O", 0.6275, 0.6116, 0.2584], ["O", 0.3317, 0.3543, 0.3449], ["O", 0.9093, 0.0256, 0.1592], ["Si", 0.3013, 0.9284, 0.5851], ["O", 0.6084, 0.9345, 0.5184], ["Ca", 0.3881, 0.2962, 0.9351], ["O", 0.0704, 0.5091, 0.5216], ["Ca", 0.3903, 0.789, 0.7891], ["O", 0.8984, 0.3596, 0.5636], ["O", 0.1058, 0.6857, 0.1142], ["Si", 0.9981, 0.198, 0.3577], ["O", 0.0056, 0.1742, 0.0099], ["O", 0.2726, 0.7558, 0.9292], ["O", 0.2962, 0.9778, 0.7214], ["Si", 0.9645, 0.7073, 0.6769], ["O", 0.9486, 0.7509, 0.5476], ["Ca", 0.8773, 0.9789, 0.3757], ["O", 0.806, 0.2121, 0.1409], ["O", 0.6767, 0.8279, 0.079], ["Ca", 0.7657, 0.8374, 0.5943], ["O", 0.3858, 0.627, 0.4261], ["Ca", 0.8544, 0.4919, 0.8685], ["O", 0.864, 0.1876, 0.3875], ["O", 0.5004, 0.1771, 0.365], ["O", 0.7411, 0.0311, 0.9244], ["O", 0.2902, 0.5752, 0.1728], ["O", 0.1092, 0.3024, 0.6108], ["Ca", 0.7153, 0.0215, 0.1099], ["Ca", 0.8245, 0.1823, 0.595], ["Ca", 0.4441, 0.6873, 0.2556], ["Ca", 0.3533, 0.5818, 0.9884], ["O", 0.5566, 0.2312, 0.8384], ["Ca", 0.0884, 0.7701, 0.8943], ["O", 0.7336, 0.6327, 0.9199], ["O", 0.0243, 0.5739, 0.9436], ["Si", 0.0122, 0.5856, 0.0813], ["O", 0.9423, 0.8583, 0.0158], ["O", 0.6294, 0.2376, 0.6231], ["Si", 0.9318, 0.1611, 0.1257], ["Si", 0.0675, 0.2414, 0.7314], ["Ca", 0.2893, 0.8885, 0.0581], ["O", 0.2728, 0.7919, 0.2259], ["O", 0.8604, 0.9994, 0.5593], ["Ca", 0.5258, 0.719, 0.5073], ["O", 0.9094, 0.8155, 0.7544], ["O", 0.5033, 0.4106, 0.0293]]}, "run_times": ["r²SCAN and HSE06 on the channel's crystal in our DFT code (8 atoms): 28 s on 16 vCPUs (AMD EPYC).", "melt and quench of the insulator on the channel with PET-MAD, 10 runs (254 atoms): 796 to 2,909 s each on 16 vCPUs (AMD EPYC, Intel Xeon).", "r²SCAN relaxation of the stack in our DFT code, 10 runs (254 atoms): 269 to 542 s each on 16 vCPUs (AMD EPYC, Intel Xeon).", "melt, quench and vibrations of the glass with PET-MAD, on its energy's gradient, 6 runs (115 atoms): 4,352 to 6,070 s each on 4 vCPUs (AMD EPYC).", "r²SCAN relaxation of the glass in our DFT code, 6 runs (115 atoms): 104 to 885 s each on 16 vCPUs (AMD EPYC, Intel Xeon).", "levels of the glass in our DFT code, once with HSE06 and twice with dielectric-dependent PBE0, 6 runs (115 atoms): 193 to 770 s each on 16 vCPUs (AMD EPYC, Intel Xeon)."]}